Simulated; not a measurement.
{"formula": "AcPdScTe3", "space_group": "P2_1/m", "property": "relaxed structure and formation energy", "method": {"name": "r²SCAN+rVV10", "program": "our DFT code", "known_error": "On compounds with a large volume per atom in our tests, it missed measured formation enthalpies by 0.06 eV per atom and volumes by 1.7% on average."}, "notes": ["The values with spin–orbit coupling rest on a further run, with no atom moved. All the others leave it out. In our tests on six compounds, our DFT code and VASP differed by 0.01 eV per atom on average in the coupling's effect on the formation energy.", "The hull is built from a list of measured and predicted phases of these elements, in the same method. Most of those were relaxed by a learned potential and then loosely by DFT, which in a few left the potential's cell as it was.", "In our tests the cohesive energies of 22 transition metals missed by 0.4 eV per atom on average, and a compound carries its elements' errors in proportion.", "A label such as Te1 counts that element's sites, in the structure's order.", "The formation energy is relative to fcc Pd (ferromagnetic in r²SCAN+rVV10, unlike the real metal; the moments lower that metal by about 10 meV per Pd atom), hcp Sc (ferromagnetic in r²SCAN+rVV10, unlike the real metal; the moments lower that metal by about 40 meV per Sc atom), fcc Ac and trigonal Te.", "Our list of phases has no other structure of this formula, so none was compared.", "Actinium has no stable isotope, so this crystal is radioactive."], "caution": "Some of these results are doubtful; see the notes after them.", "structure": {"cell": {"a": 7.977, "b": 4.286, "c": 10.24, "beta": 104.73}, "sites": [["Pd", "2e", 0.0785, 0.25, 0.0978], ["Sc", "2e", 0.6925, 0.25, 0.6712], ["Ac", "2e", 0.228, 0.25, 0.7993], ["Te", "2e", 0.0745, 0.25, 0.3606], ["Te", "2e", 0.5723, 0.25, 0.3668], ["Te", "2e", 0.7182, 0.25, 0.9503]], "relaxed_in": "r²SCAN+rVV10", "before_relaxation": {"source": "a calculated one from the Alexandria database", "space_group": "P2_1/m", "cell": {"a": 8.034, "b": 4.305, "c": 10.273, "beta": 104.25}, "sites": [["Pd", "2e", 0.0822, 0.25, 0.0988], ["Sc", "2e", 0.6906, 0.25, 0.6735], ["Ac", "2e", 0.2209, 0.25, 0.796], ["Te", "2e", 0.0777, 0.25, 0.363], ["Te", "2e", 0.5739, 0.25, 0.367], ["Te", "2e", 0.7184, 0.25, 0.9532]]}}, "values": {"formation_energy_eV_per_atom": -1.427, "energy_above_hull_meV_per_atom": 18, "cohesive_energy_eV_per_atom": 4.76, "band_gap_eV": 0.0, "states_at_fermi_level_per_eV_per_atom": 0.04, "unenhanced_sommerfeld_coefficient_mJ_per_K2_per_mol_of_atoms": 0.1, "density_g_per_cm3": 7.47, "volume_Å3_per_atom": 28.22, "magnetic_order": "none", "formation_energy_with_spin_orbit_eV_per_atom": -1.416, "band_gap_with_spin_orbit_eV": 0.0, "states_at_fermi_level_with_spin_orbit_per_eV_per_atom": 0.05, "dimensions_of_bonding": 3, "is_polar": false, "nearest_neighbours_Å": {"Pd–Te": 2.7, "Sc–Te": 2.81, "Ac–Te": 3.29}, "neighbours": {"Pd": "4 Te (1 at 2.70, 2 at 2.81 and 1 at 2.89 Å), 2 Pd at 2.98 Å, 2 Sc at 3.37 Å and 3 Ac (1 at 3.55 and 2 at 3.60 Å) [PdTe₄ tetrahedron, angles 100 to 117°]", "Sc": "6 Te at 2.81 to 3.02 Å and 2 Pd at 3.37 Å [ScTe₆ octahedron, angles 81 to 103°]", "Ac": "7 Te (6 at 3.29 to 3.38 and 1 at 3.82 Å) and 3 Pd (1 at 3.55 and 2 at 3.60 Å) [1 more Te at 4.35 Å]", "Te1": "1 Pd at 2.70 Å, 2 Sc at 2.91 Å and 2 Ac at 3.33 Å", "Te2": "3 Sc (2 at 2.96 and 1 at 3.02 Å) and 2 Ac at 3.38 Å", "Te3": "3 Pd (2 at 2.81 and 1 at 2.89 Å), 1 Sc at 2.81 Å and 3 Ac (2 at 3.29 and 1 at 3.82 Å)"}, "lowest_mixture_of_other_formulas": [{"formula": "Ac2Te3", "space_group": "Pnma", "share_of_atoms": 0.417, "formation_energy_eV_per_atom": -1.921, "structure_is_by_analogy": true}, {"formula": "Sc2Te3", "space_group": "Fddd", "share_of_atoms": 0.341, "formation_energy_eV_per_atom": -1.442, "structure_is_from": "the Materials Project"}, {"formula": "Sc2Pd8Te", "space_group": "P4/mmm", "share_of_atoms": 0.167, "formation_energy_eV_per_atom": -0.74, "structure_is_by_analogy": true}, {"formula": "Pd3Te2", "space_group": "R32", "share_of_atoms": 0.076, "formation_energy_eV_per_atom": -0.389, "structure_is_from": "OQMD"}], "energy_above_that_mixture_meV_per_atom": 18}, "notes_on_the_results": {"notes": ["DFT reaches this structure both by itself and after a learned potential has taken the relaxation's first steps. No distortion of lower symmetry was looked for, except any that an order of spins or orbitals brings, so the crystal may be unstable against one.", "The states at the Fermi level are averaged over about 0.1 eV. Its bands overlap so little that this average may be what gives it most of them, so they and the Sommerfeld coefficient are only rough.", "Through its 4 Te, Pd shares edges with 2 Pd, 2 Sc and 3 Ac, and corners with 2 Pd (Pd–Te–Pd 100°), 1 Sc and 5 Ac. Through its 6 Te, Sc shares a face with 1 Ac, edges with 2 Pd, 4 Sc and 1 Ac, and corners with 1 Pd and 8 Ac. Through its 7 Te, Ac shares faces with 1 Sc and 2 Ac, edges with 3 Pd, 1 Sc and 2 Ac, and corners with 5 Pd and 8 Sc.", "No lower state came from starting with parallel spins.", "It has no gap, as the valence and conduction bands overlap, by at least 0.18 eV.", "With spin–orbit coupling it has no gap, as the valence and conduction bands overlap by at least 0.19 eV. Without it there is none, as they overlap by at least 0.18 eV. The two overlaps come from different k-points, so a change in them needn't all be the coupling's.", "Its bands, in r²SCAN+rVV10, touch or overlap only slightly, and that functional can close a real gap."]}, "run_times": {"relaxation_and_ground_state": ["The learned potential PET-MAD, first guess at the structure, which DFT may not use (12 atoms): 10 s on 4 vCPUs (AMD EPYC).", "Our DFT code, r²SCAN+rVV10 single point, 2 runs (12 atoms, 30 k-points, spin-polarised): 1.9 to 2.1 min each on 4 vCPUs (Intel Xeon).", "Our DFT code, r²SCAN+rVV10 single point, 4 runs (12 atoms): from 14 s (96 k-points, light settings) to 57 s (96 k-points, spin-polarised, light settings) on 16 vCPUs (Intel Xeon), summing to 2.0 min.", "Our DFT code, r²SCAN+rVV10 relaxation, 2 runs (12 atoms): 44 s (48 k-points, 4 steps) and 3.5 min (120 k-points, 17 steps) on 16 vCPUs (Intel Xeon).", "Our DFT code, r²SCAN+rVV10 single point with band energies, 3 runs (12 atoms, 140 k-points): from 19 s (bands at 10 k-points) to 44 s (bands at 195 k-points) on 16 vCPUs (Intel Xeon), summing to 83 s.", "Our DFT code, r²SCAN+rVV10 single point with density of states (12 atoms, 70 k-points, 560-point k-mesh for the density of states): 40 s on 16 vCPUs (Intel Xeon).", "Our DFT code, r²SCAN+rVV10+SOC single point with density of states (12 atoms, 70 k-points, 560-point k-mesh for the density of states): 12 min on 16 vCPUs (Intel Xeon).", "Our DFT code, r²SCAN+rVV10+SOC single point with band energies (12 atoms, 70 k-points, bands at 13 k-points): 2.3 min on 16 vCPUs (Intel Xeon).", "Together these used 6.2 vCPU-hours."]}}